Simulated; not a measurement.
{"formula": "SrLaCrSnO6", "space_group": "Pc", "property": "a calculation that gave no result", "of": {"calculation": "magnetocrystalline anisotropy", "settings": {"functional": "r2SCAN", "self-consistent": false}}, "method": {"name": "magnetocrystalline anisotropy, for the crystal as relaxed in r²SCAN+U (U = 1 eV on Cr)", "program": "dft"}, "notes": ["The remaining notes are on the crystal's structure and ground state.", "In our tests on oxides, the gap in r²SCAN with a U missed measured ones by 0.5 eV on average, and was about as often too wide as too narrow.", "r²SCAN+U can choose the wrong magnetic order, or give one to a crystal that really has none."], "structure": {"cell": {"a": 5.622, "b": 5.633, "c": 9.716, "beta": 125.2}, "sites": [["Sr", "2a", 0, 0.2256, 0], ["La", "2a", 0.4856, 0.2831, 0.4989], ["Cr", "2a", 0.2449, 0.2493, 0.7498], ["Sn", "2a", 0.7446, 0.247, 0.2495], ["O", "2a", 0.0094, 0.4717, 0.7866], ["O", "2a", 0.0749, 0.0323, 0.2899], ["O", "2a", 0.4284, 0.4767, 0.2126], ["O", "2a", 0.4876, 0.0399, 0.7095], ["O", "2a", 0.5558, 0.2685, 0.9959], ["O", "2a", 0.9186, 0.2393, 0.5029]], "relaxed_in": "r²SCAN+U (U = 1 eV on Cr)", "starting_structure": "a guess, made by putting other elements into a known structure and scaling its cell"}, "ground_state": {"method": "r²SCAN+U", "program": "dft", "energy_above_hull_meV_per_atom": 30, "magnetic_order": "ferromagnetic"}, "notes_on_the_results": {"notes": ["The anisotropy is not settled, since second variation comes out unstable, and self-consistent runs alone aren't made for an order of so low a symmetry. The finest k-mesh has 32 points, with a smearing of 0.05 eV. An unstable response may be the method's fault, or the calculated collinear order may be no minimum.", "The remaining notes are on the crystal's structure and ground state.", "The gap depends on the magnetic order: on the k-points of the final runs in r²SCAN+U, an order with opposed spins at +0.7 meV per Cr has a gap about 0.3 eV wider than the given order's."]}, "run_times": {"this_calculation": ["r²SCAN single point with force-theorem magnetic anisotropy, stopped by an error, 3 runs (20 atoms, 32 k-points, spin-polarised): 57 to 65 s each on 16 vCPUs (AMD EPYC), summing to 3.0 min.", "r²SCAN single point (20 atoms, 32 k-points, spin-polarised): 46 s on 4 vCPUs (AMD EPYC).", "pymatgen, Ewald sums of magnetic dipoles: 2 s on 4 vCPUs (AMD EPYC).", "Together these used 51 vCPU-minutes."]}}